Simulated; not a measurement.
{"formula": "Li3Al2", "space_group": "R-3m", "property": "relaxed structure and ground state", "method": {"name": "rev-vdW-DF2", "program": "VASP 6.6.1", "in_general": "The crystal is relaxed with density functional theory in VASP, a plane-wave PAW code, using rev-vdW-DF2, a nonlocal van der Waals functional, with spin. DFT starts from a learned potential's guess (PET-MAD or PET-OMat) where that lies near the starting structure, and from the starting structure too where the guess goes far. A few collinear magnetic orders are tried wherever a moment survives, and the relaxation keeps the starting symmetry unless such an order lowers it. All this is at 0 K, for perfectly ordered crystals, without zero-point energy, spin–orbit coupling or a Hubbard U. VASP gives the energies, forces and stresses, and our own optimiser moves the atoms and the cell, with the stress corrected for the finite cutoff."}, "values": {"volume_Å3_per_atom": 16.03, "density_g_per_cm3": 1.55, "formation_energy_eV_per_atom": -0.204, "band_gap_eV": 0.0, "magnetic_order": "none"}, "structure": {"cell": {"a": 4.451, "c": 14.015}, "sites": [["Li", "3a", 0, 0, 0], ["Li", "6c", 0, 0, 0.4026], ["Al", "6c", 0, 0, 0.198]], "relaxed_in": "rev-vdW-DF2", "starting_structure": "a calculated one from the Materials Project", "before_relaxation": {"space_group": "R-3m", "cell": {"a": 4.434, "c": 14.119}, "sites": [["Li", "3a", 0, 0, 0], ["Li", "6c", 0, 0, 0.4022], ["Al", "6c", 0, 0, 0.1964]]}}, "notes_on_the_results": {"notes": ["Relaxed Li₃Al₂: space group R-3m, 5 atoms in the primitive cell, 16.03 Å³ per atom, 1.55 g/cm³", "Neighbours: Li1 has 6 Li at 2.75 Å and 8 Al (2 at 2.78 and 6 at 3.19 Å). Li2 has 7 Li (1 at 2.73, 3 at 2.75 and 3 at 3.22 Å) and 7 Al (3 at 2.73, 1 at 2.87 and 3 at 3.14 Å). Al has 3 Al at 2.72 Å and 11 Li at 2.73 to 3.19 Å.", "Formation energy: −0.204 eV per atom, from bcc Li (space group Im-3m) and fcc Al (space group Fm-3m).", "Magnetism: no moments survive from a start with parallel spins.", "Band gap (rev-vdW-DF2): none, so it is a metal. The density of states at the Fermi level, averaged over about 0.1 eV, is 0.20 per eV per atom."]}, "run_times": {"this_calculation": ["VASP, rev-vdW-DF2 single point, 2 runs (5 atoms): 16 s (675 k-points) and 17 s (4×4×4 k-mesh, spin-polarised, light settings) on 16 vCPUs (AMD EPYC).", "The learned potential PET-OMat, finite-difference Hessian to precondition DFT's relaxation, 2 runs (5 atoms): 8 to 9 s each on 4 vCPUs (AMD EPYC).", "VASP, rev-vdW-DF2 relaxation, 2 runs (5 atoms): 40 s (675 k-points, 3 steps) and 41 s (245 k-points, 4 steps) on 16 vCPUs (AMD EPYC).", "VASP, rev-vdW-DF2 single point with band energies (5 atoms, 675 k-points, bands at 165 k-points): 34 s on 16 vCPUs (AMD EPYC).", "Together these used 41 vCPU-minutes."]}}